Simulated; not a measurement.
{"formula": "Sr2CoPtN", "space_group": "P4/mmm", "property": "band gap", "method": {"name": "HSE06, without phonons or spin–orbit coupling", "program": "dft", "known_error": "In our tests HSE06 left no gap in two magnets that are measured to have one of about 1 eV or more."}, "notes": ["The calculation keeps the crystal's symmetry, so it could miss a gap that needs orbitals or charges to order, or atoms to pair.", "The remaining notes are on the crystal's structure and ground state.", "r²SCAN can give a metal moments that are too large, or that the real one lacks, and can choose the wrong order."], "caution": "The crystal's structure or ground state is in some doubt; see the notes after the results.", "structure": {"cell": {"a": 5.331, "c": 3.557}, "sites": [["Sr", "2e", 0, 0.5, 0.5], ["Co", "1a", 0, 0, 0], ["Pt", "1c", 0.5, 0.5, 0], ["N", "1b", 0, 0, 0.5]], "relaxed_in": "r²SCAN", "starting_structure": "a calculated one from the Alexandria database"}, "values": {"band_gap_eV": 0.0}, "ground_state": {"method": "r²SCAN", "program": "dft", "energy_above_hull_meV_per_atom": 52, "band_gap_eV": 0.0, "band_gap_with_spin_orbit_eV": 0.0, "magnetic_order": "antiferromagnetic"}, "notes_on_the_results": {"notes": ["The bands touch, cross or nearly do, so any gap is under 0.05 eV.", "The band edges aren't followed once the gap has closed, so how far the bands overlap or have crossed is unknown.", "The remaining notes are on the crystal's structure and ground state.", "The ground state's bands, in r²SCAN, touch or overlap only slightly, and that functional can close a real gap.", "Spin–orbit coupling takes the ground state's density of states at the Fermi level from 0.03 to 0.08 per eV per atom."]}, "run_times": {"this_property": ["HSE06 single point with band energies, 2 runs (10 atoms, 105 k-points, bands at 12 k-points, spin-polarised): 55 to 93 s each on 16 vCPUs (AMD EPYC).", "PBEsol+U single point, 2 runs (10 atoms, 3×3×3 k-mesh, spin-polarised): 7 s each on 4 vCPUs (AMD EPYC).", "PBEsol+U search for the lowest filling of the orbitals (10 atoms, 3×3×3 k-mesh, spin-polarised, light settings): 23 s on 4 vCPUs (AMD EPYC).", "Together these used 42 vCPU-minutes."]}}